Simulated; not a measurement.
{"formula": "K2NaFeH6", "space_group": "C2/c", "property": "Bader charges", "method": {"name": "r²SCAN, with Bader's analysis of the density", "program": "our DFT code", "known_error": "In our tests on over 100 crystals, our DFT code's and VASP's mean charges of an element differed by 0.01 e in the median, and by about 0.3 e at most, in perchlorates, where our DFT code's match a calculation with all the electrons."}, "notes": ["A Bader charge is not an oxidation state: in a salt it's usually smaller, and in an alloy it also counts how the atoms share the space.", "Our own script averages the atoms' charges, and gives any maximum of the density on a bond between two like atoms of a non-metal or metalloid to those atoms.", "The remaining notes are on the crystal's structure and ground state.", "r²SCAN can choose the wrong magnetic order, or give one to a crystal that really has none."], "caution": "The crystal's structure or ground state is in some doubt; see the notes after the results.", "structure": {"cell": {"a": 7.915, "b": 7.913, "c": 7.914, "beta": 90.37}, "sites": [["K", "4e", 0, 0.0006, 0.25], ["K", "4e", 0, 0.5005, 0.25], ["Na", "4c", 0.25, 0.25, 0], ["Fe", "4d", 0.25, 0.25, 0.5], ["H", "8f", 0.0453, 0.2541, 0.504], ["H", "8f", 0.2457, 0.2447, 0.7046], ["H", "8f", 0.2459, 0.4547, 0.4955]], "relaxed_in": "r²SCAN", "starting_structure": "a calculated one from the Open Quantum Materials Database"}, "values": {"mean_charges_e": {"K": 0.79, "Na": 0.84, "Fe": 0.76, "H": -0.53}, "mean_basin_volumes_Å3": {"K": 19.6, "Na": 10.0, "Fe": 11.6, "H": 10.5}}, "ground_state": {"method": "r²SCAN", "program": "our DFT code", "energy_above_hull_meV_per_atom": 0, "magnetic_order": "antiferromagnetic"}, "notes_on_the_results": {"notes": ["The remaining notes are on the crystal's structure and ground state.", "The crystal's structure is within 0.1 Å of space group Fm-3m.", "Without a U, the gap in r²SCAN of a compound with moments on an open d shell can be several times too narrow."]}, "run_times": {"this_property": ["Our DFT code, r²SCAN single point with Bader charges (40 atoms, 96 k-points, spin-polarised): 55 s on 16 vCPUs (Intel Xeon)."]}}